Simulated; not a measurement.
{"material": "amorphous Zr₂Al₂O₇", "defect": "Rh in place of Al", "method": "These results are calculated by density functional theory, in the hybrid HSE06 unless a key names another functional. The film is modelled by 6 periodic cells, with no surface, which were chosen from 8 for a low energy and a wide gap. First the learned potential PET-MAD-S 1.6 quenched them from the melt at about 60 K/ps, with springs to keep hot anions from pairing. r²SCAN then aged each by keeping whichever of over 100 local disturbances lowered it, and r²SCAN+rVV10 relaxed it to zero stress. Plain r²SCAN then relaxed its atoms once more. Each site is a random Al atom of a cell. The film only relaxes about the defect, and isn't melted or annealed with it, so an impurity that was there during growth may be bonded otherwise. Our plane-wave PAW DFT code relaxed each charge at fixed volume and spin, first in r²SCAN (500 eV) from distorted starts and from the neighbouring charges' structures, and then in HSE06 (450 eV) from the best of those, at Γ. Spin–orbit coupling and zero-point motion are left out. Charged cells have Kumagai and Oba's correction, and vertical levels that of Gake et al., both in our own code, with the film's dielectric constants from perturbation theory in r²SCAN, at Γ in one to three of its cells.", "known_error": "In our tests, mostly on vacancies, H and main-group guests in oxides and nitrides, a site's thermodynamic level in HSE06 moved by 0.05 eV in VASP at the same structures (root mean square), by 0.2 in a cell four times as large, and by 0.2 with 60% more starts, which moved a mean of six sites by 0.1. Most hardly moved, and a few by 1 eV or more. Those starts moved HSE06's vertical levels by 0.4 eV, and formation energies in both HSE06 and r²SCAN by 0.2, apart from two sites in Si₃N₄. Where we compared them, HSE06's gaps of such cells lay from about 1.5 eV under measured ones (SiO₂ and AlN) to about 1 over (Nb₂O₅), so whether a level near an edge is in a real film's gap isn't settled.", "check_against_measurements": "In HSE06, eleven vertical levels in amorphous oxides were 0.9 eV from measured absorption, photoemission and detrapping energies (root mean square), which misses our bar of 0.6, though an absorption also has the attraction that these leave out. The error in a change was 1.2 eV, against 2.1 for predicting none. HSE06's thermodynamic levels in two silicate glasses failed against redox potentials in melts: under 80% of pairs were in order, and changes were worse than predicting none. A melt compensates each charge and these cells don't, and the errors follow the defect's charge, by about 1 eV for each unit.", "definitions": "A level is the Fermi level at which two relaxed charges are equal in energy, whatever barrier lies between them. A vertical level keeps the atoms of its first charge, and has no attraction between electron and hole. Each method's edges are its own highest filled and lowest empty levels of the same cell with nothing added. They can be tail states, and they and the film's own traps can lie on the miscoordinated atoms that a fast quench leaves. U is the level at which a charge gains an electron less that at which it loses one. It is given only at sites where every carrier is on or beside the defect, and the spin on the Rh changes in both steps with no bond between anions made or broken, so its mean needn't be the difference of the mean levels. A carrier counts as spread if under about half of it lies in a sphere of 15 atoms' volume. So small a cell can't hold a shallow, hydrogen-like state. A state with no unpaired electron is spin-restricted. Each method has its own state of each charge, which is the lowest that it found, except that one with a spread carrier has to be 0.7 eV lower to count, and one with a carrier trapped elsewhere 0.5 eV. Charges that weren't tried can be lower, as the film itself can trap further carriers. A bond is any contact within 0.45 Å of the covalent radii's sum that no third atom bridges at over 80°. Formation energies have the Fermi level at the method's own valence edge, and exchange atoms with fcc Rh and fcc Al. They leave out what the glass itself gained, where undoing the defect shows a gain. If the Rh held all the change, its formal valence would be the charge plus 3. An atom's spin or share is that in its Voronoi cell.", "charges_tried": ["+1", "0", "−1", "−2"], "site": "5 of 6", "place_angstrom": [7.01, 7.08, 8.87], "bonds_of_the_Al_that_was_there_in_r2scan": "O at 1.72, O at 1.74, O at 1.77, O at 1.81 Å", "the_host_cells_atoms_by_number_of_bonds_in_r2scan": {"Al": {"4": 6, "5": 8, "6": 6}, "O": {"2": 1, "3": 45, "4": 22, "5": 2}, "Zr": {"5": 1, "6": 5, "7": 12, "8": 2}}, "structure_before_relaxing_made_from_the_r2scan_host": {"lattice_angstrom": [[10.869, -0.009, 0.049], [-0.009, 10.993, -0.006], [0.049, -0.006, 10.431]], "positions_angstrom": {"Al1": [4.54, 2.2, 2.85], "Al2": [7.23, 6.58, 1.4], "Al3": [8.77, 4.85, 7.53], "Al4": [2.07, 6.8, 0.19], "Al5": [7.71, 7.57, 6.02], "Al6": [2.4, 2.73, 5.15], "Al7": [10.61, 6.17, 1.85], "Al8": [3.78, 3.19, 8.09], "Al9": [0.81, 1.35, 6.95], "Al10": [2.2, 9.69, 9.17], "Al11": [6.32, 4.21, 2.94], "Al12": [1.89, 7.08, 7.37], "Al13": [0.9, 4.27, 7.18], "Al14": [6.48, 4.08, 9.86], "Al15": [10.73, 0.27, 9.33], "Al16": [2.63, 1.6, 0.32], "Al17": [9.0, 5.16, 4.29], "Al18": [6.86, 0.26, 3.56], "Al19": [4.09, 6.06, 8.89], "O20": [10.3, 10.08, 3.22], "O21": [1.22, 5.75, 6.29], "O22": [7.69, 0.36, 1.95], "O23": [5.91, 7.18, 5.48], "O24": [10.47, 1.78, 8.33], "O25": [1.42, 1.98, 3.73], "O26": [4.53, 3.98, 2.56], "O27": [4.63, 10.39, 7.67], "O28": [9.18, 8.86, 5.87], "O29": [0.25, 7.78, 7.9], "O30": [10.21, 2.39, 2.43], "O31": [8.55, 1.32, 4.14], "O32": [1.42, 8.1, 5.55], "O33": [4.32, 8.1, 2.23], "O34": [5.29, 10.44, 3.0], "O35": [7.63, 3.9, 8.44], "O36": [5.32, 7.36, 8.68], "O37": [1.88, 6.07, 2.02], "O38": [0.51, 9.73, 10.02], "O39": [10.82, 4.63, 1.04], "O40": [3.54, 6.63, 4.18], "O41": [6.42, 0.64, 5.35], "O42": [9.19, 2.91, 10.43], "O43": [3.74, 6.48, 6.97], "O44": [0.26, 7.19, 0.34], "O45": [8.87, 6.48, 2.0], "O46": [2.47, 8.55, 0.35], "O47": [7.41, 9.53, 4.18], "O48": [6.85, 8.86, 7.02], "O49": [2.08, 10.28, 2.38], "O50": [0.95, 1.31, 10.34], "O51": [6.52, 2.17, 9.91], "O52": [3.2, 10.86, 10.04], "O53": [3.78, 2.18, 9.52], "O54": [10.35, 4.6, 8.26], "O55": [3.42, 3.81, 6.41], "O56": [3.84, 1.22, 1.6], "O57": [3.95, 1.98, 4.45], "O58": [6.32, 2.14, 3.16], "O59": [8.75, 4.31, 5.85], "O60": [2.49, 1.23, 6.31], "O61": [0.74, 2.95, 6.05], "O62": [5.01, 1.94, 7.36], "O63": [8.09, 3.92, 3.42], "O64": [10.67, 5.2, 3.64], "O65": [2.02, 3.2, 0.94], "O66": [2.32, 4.39, 4.16], "O67": [6.96, 5.92, 10.2], "O68": [0.12, 7.64, 2.97], "O69": [9.61, 9.98, 8.11], "O70": [7.2, 0.06, 8.56], "O71": [9.12, 0.4, 10.19], "O72": [4.91, 4.48, 8.81], "O73": [3.83, 6.16, 0.27], "O74": [8.26, 1.65, 6.8], "O75": [1.89, 3.52, 8.45], "O76": [9.44, 9.06, 1.13], "O77": [2.25, 6.23, 8.94], "O78": [1.17, 10.76, 7.96], "O79": [8.04, 6.51, 7.5], "O80": [5.61, 10.26, 0.19], "O81": [6.89, 3.91, 1.23], "O82": [6.0, 4.2, 4.88], "O83": [10.73, 0.31, 5.83], "O84": [6.07, 6.02, 2.65], "O85": [2.76, 8.61, 7.89], "O86": [4.41, 9.47, 5.24], "O87": [7.09, 8.33, 1.95], "O88": [8.47, 6.82, 4.56], "O89": [7.97, 8.31, 9.63], "Zr90": [5.14, 0.71, 9.17], "Zr91": [10.55, 0.92, 3.88], "Zr92": [4.37, 0.57, 5.95], "Zr93": [3.9, 10.02, 1.46], "Zr94": [7.96, 10.5, 6.7], "Zr95": [8.28, 1.89, 8.83], "Zr96": [4.37, 5.26, 5.45], "Zr97": [0.68, 9.19, 1.63], "Zr98": [0.15, 9.37, 6.51], "Zr99": [9.99, 8.29, 9.5], "Zr100": [1.05, 3.66, 2.59], "Zr101": [7.61, 10.09, 0.36], "Zr102": [0.35, 3.29, 9.92], "Zr103": [8.88, 8.44, 3.13], "Zr104": [4.71, 8.46, 6.99], "Zr105": [7.42, 2.65, 5.23], "Zr106": [8.27, 2.4, 1.75], "Zr107": [3.98, 5.94, 2.19], "Zr108": [5.53, 8.5, 3.76], "Zr109": [1.43, 6.46, 4.34], "Rh110": [7.01, 7.08, 8.87]}}, "gap_in_hse06_ev": 4.98, "gap_in_r2scan_ev": 3.8, "levels": [{"charges": "+1/0", "above_valence_edge_in_hse06_ev": 1.42, "below_conduction_edge_in_hse06_ev": 3.56, "above_valence_edge_in_r2scan_ev": 0.81}, {"charges": "0/−1", "above_valence_edge_in_hse06_ev": 2.52, "below_conduction_edge_in_hse06_ev": 2.46, "above_valence_edge_in_r2scan_ev": 1.83}, {"charges": "−1/−2", "above_valence_edge_in_hse06_ev": 3.87, "below_conduction_edge_in_hse06_ev": 1.1, "above_valence_edge_in_r2scan_ev": 3.01}], "vertical_levels": [{"from_charge": "+1", "to_charge": "0", "above_valence_edge_in_hse06_ev": 2.51, "below_conduction_edge_in_hse06_ev": 2.47}, {"from_charge": "0", "to_charge": "+1", "above_valence_edge_in_hse06_ev": 0.33, "below_conduction_edge_in_hse06_ev": 4.65}, {"from_charge": "0", "to_charge": "−1", "above_valence_edge_in_hse06_ev": 3.74, "below_conduction_edge_in_hse06_ev": 1.23}, {"from_charge": "−1", "to_charge": "0", "above_valence_edge_in_hse06_ev": 1.3, "below_conduction_edge_in_hse06_ev": 3.68}, {"from_charge": "−1", "to_charge": "−2", "above_valence_edge_in_hse06_ev": 4.92, "below_conduction_edge_in_hse06_ev": 0.05}, {"from_charge": "−2", "to_charge": "−1", "above_valence_edge_in_hse06_ev": 2.58, "below_conduction_edge_in_hse06_ev": 2.39}], "u_by_charge_in_hse06_ev": {"0": 1.1, "−1": 1.36}, "states_in_hse06": [{"charge": "+1", "unpaired_electrons": 1, "carriers": "on or beside the defect", "lowest_of_the_charges_tried_at_fermi_levels": "below 1.42 eV", "formation_energy_in_r2scan_ev": 6.97, "correction_included_in_hse06_ev": 0.28, "bonds_of_the_added_Rh": "O at 1.83, O at 1.84, O at 1.96, O at 1.97, O at 2.09 Å", "atoms_with_most_spin": [{"atom": "Rh110", "spin": 0.62}, {"atom": "O36", "spin": 0.15, "from_the_added_atom_angstrom": 1.8, "bonds": "Rh at 1.83, Al at 1.84, Zr at 2.21 Å"}, {"atom": "O79", "spin": 0.12, "from_the_added_atom_angstrom": 2.0, "bonds": "Al at 1.82, Al at 1.88, Rh at 1.97 Å"}], "other_minima": [{"uncorrected_energy_over_this_in_hse06_ev": 0.67, "unpaired_electrons": 3}], "unpaired_electrons_tried_in_either_method": [1, 3, 5], "starts": {"HSE06": 2, "r²SCAN": 12}, "largest_force_ev_per_angstrom": 0.035, "relaxed_positions_of_atoms_that_moved_over_0.15_angstrom": {"O23": [6.01, 7.34, 5.42], "O36": [5.11, 7.5, 8.85], "O48": [6.9, 8.72, 7.22], "O79": [8.29, 6.55, 7.44], "O89": [7.99, 8.16, 9.83], "Zr96": [4.22, 5.1, 5.41], "Rh110": [6.91, 7.21, 8.67]}}, {"charge": "0", "unpaired_electrons": 0, "carriers": "on or beside the defect", "lowest_of_the_charges_tried_at_fermi_levels": "above 1.42 eV and below 2.52 eV", "formation_energy_in_r2scan_ev": 7.78, "bonds_of_the_added_Rh": "O at 1.89, O at 1.92, O at 1.99, O at 2.08, O at 2.11 Å", "other_minima": [{"uncorrected_energy_over_this_in_hse06_ev": 0.16, "unpaired_electrons": 2}], "unpaired_electrons_tried_in_either_method": [0, 2, 4], "starts": {"HSE06": 2, "r²SCAN": 11}, "largest_force_ev_per_angstrom": 0.049, "relaxed_positions_of_atoms_that_moved_over_0.15_angstrom": {"O36": [5.01, 7.6, 8.99], "O48": [6.91, 8.74, 7.17], "O67": [6.81, 5.95, 10.16], "O73": [3.73, 6.03, 0.34], "O79": [8.48, 6.61, 7.47], "O89": [8.0, 8.21, 9.76], "Zr96": [4.48, 5.31, 5.55], "Rh110": [6.86, 7.21, 8.63]}}, {"charge": "−1", "unpaired_electrons": 1, "carriers": "on or beside the defect", "lowest_of_the_charges_tried_at_fermi_levels": "above 2.52 eV and below 3.87 eV", "formation_energy_in_r2scan_ev": 9.61, "correction_included_in_hse06_ev": -0.06, "bonds_of_the_added_Rh": "O at 2.00, O at 2.03, O at 2.10, O at 2.12, O at 2.12 Å", "atoms_with_most_spin": [{"atom": "Rh110", "spin": 0.78}], "other_minima": [{"uncorrected_energy_over_this_in_hse06_ev": 0.09, "unpaired_electrons": 1}, {"uncorrected_energy_over_this_in_hse06_ev": 0.74, "unpaired_electrons": 3}], "unpaired_electrons_tried_in_either_method": [1, 3], "starts": {"HSE06": 3, "r²SCAN": 12}, "largest_force_ev_per_angstrom": 0.018, "relaxed_positions_of_atoms_that_moved_over_0.15_angstrom": {"Al2": [7.18, 6.7, 1.26], "O36": [4.93, 7.7, 9.07], "O40": [3.54, 6.49, 4.27], "O66": [2.17, 4.32, 4.1], "O67": [6.79, 5.94, 10.13], "O73": [3.73, 6.02, 0.36], "O79": [8.46, 6.56, 7.39], "O89": [8.03, 8.31, 9.79], "Zr96": [4.53, 5.34, 5.58], "Rh110": [6.79, 7.19, 8.53]}}, {"charge": "−2", "unpaired_electrons": 0, "carriers": "on or beside the defect", "lowest_of_the_charges_tried_at_fermi_levels": "above 3.87 eV", "formation_energy_in_r2scan_ev": 12.62, "correction_included_in_hse06_ev": 0.1, "bonds_of_the_added_Rh": "O at 2.01, O at 2.10, O at 2.16, O at 2.16, O at 2.41 Å", "other_minima": [{"uncorrected_energy_over_this_in_hse06_ev": 0.13, "unpaired_electrons": 2}], "unpaired_electrons_tried_in_either_method": [0, 2, 4], "starts": {"HSE06": 3, "r²SCAN": 13}, "largest_force_ev_per_angstrom": 0.031, "relaxed_positions_of_atoms_that_moved_over_0.15_angstrom": {"Al2": [7.32, 6.85, 1.15], "Al5": [8.28, 7.61, 6.23], "Al11": [6.33, 4.31, 2.81], "O20": [10.54, 10.12, 3.43], "O23": [5.57, 7.18, 5.33], "O28": [9.44, 8.85, 5.64], "O33": [4.37, 8.16, 2.36], "O36": [4.92, 7.7, 8.98], "O38": [0.43, 9.6, 9.98], "O40": [3.42, 6.42, 4.15], "O42": [9.21, 2.71, 10.45], "O47": [7.52, 9.77, 4.33], "O48": [7.05, 8.72, 6.88], "O51": [6.51, 2.18, 9.75], "O54": [10.46, 4.48, 8.29], "O66": [2.12, 4.28, 4.13], "O67": [6.76, 5.96, 10.1], "O69": [9.56, 9.72, 7.96], "O70": [7.16, 0.13, 8.21], "O71": [9.03, 0.17, 10.02], "O73": [3.72, 6.06, 0.32], "O74": [8.35, 1.76, 6.73], "O76": [9.51, 9.28, 1.48], "O79": [8.75, 6.68, 7.69], "O83": [10.62, 0.3, 5.94], "O84": [6.12, 6.08, 2.43], "O85": [2.65, 8.68, 7.76], "O87": [7.15, 8.47, 2.19], "O89": [8.13, 8.07, 10.26], "Zr94": [8.05, 10.61, 6.49], "Zr98": [0.37, 9.36, 6.53], "Zr99": [9.89, 8.14, 9.29], "Zr101": [7.68, 9.99, 0.58], "Zr103": [9.01, 8.53, 3.33], "Zr108": [5.66, 8.61, 3.86], "Rh110": [6.8, 7.24, 8.43]}}]}